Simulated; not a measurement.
{"formula": "Ca3Cu4Si2", "space_group": "C2/m", "property": "Bader charges", "method": {"name": "r²SCAN, with Bader's analysis of the density", "program": "our DFT code", "known_error": "In our tests on over 100 crystals, our DFT code's and VASP's mean charges of an element differed by 0.01 e in the median, and by about 0.3 e at most, in perchlorates, where our DFT code's match a calculation with all the electrons."}, "notes": ["Sites are numbered by element in the order of the structure's list, and are given only where an element's atoms differ by 0.05 e or more.", "A Bader charge is not an oxidation state: in a salt it's usually smaller, and in an alloy it also counts how the atoms share the space.", "Our own script averages the atoms' charges, and gives any maximum of the density on a bond between two like atoms of a non-metal or metalloid to those atoms.", "Electrons between the atoms, as in an electride, count as an atom's unless the density has a maximum there."], "values": {"mean_charges_e": {"Ca": 1.38, "Cu": -0.66, "Si": -0.74}, "charges_of_unlike_sites_e": {"Cu1": -0.56, "Cu2": -0.76}, "mean_basin_volumes_Å3": {"Ca": 14.4, "Cu": 21.0, "Si": 24.0}}, "structure": {"cell": {"a": 10.819, "b": 4.071, "c": 8.548, "beta": 111.47}, "sites": [["Ca", "2a", 0, 0, 0], ["Ca", "4i", 0.3767, 0, 0.3054], ["Cu", "4i", 0.1628, 0, 0.4395], ["Cu", "4i", 0.2776, 0, 0.936], ["Si", "4i", 0.3468, 0, 0.7026]], "relaxed_in": "r²SCAN", "starting_structure": "a calculated one from the Alexandria database"}, "ground_state": {"method": "r²SCAN", "program": "our DFT code", "energy_above_hull_meV_per_atom": 50, "magnetic_order": "none"}, "run_times": {"this_property": ["Our DFT code, r²SCAN single point with Bader charges (9 atoms, 480 k-points): 16 s on 16 vCPUs (AMD EPYC)."]}}